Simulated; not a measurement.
{"formula": "Rb2SiF6", "space_group": "Fm-3m", "property": "band gap", "method": {"name": "HSE06, without phonons or spin–orbit coupling, but for the values that name the coupling", "program": "dft"}, "structure": {"cell": {"a": 8.406}, "sites": [["Rb", "8c", 0.25, 0.25, 0.25], ["Si", "4a", 0, 0, 0], ["F", "24e", 0.202, 0, 0]], "relaxed_in": "r²SCAN", "starting_structure": "a calculated one from the Materials Project"}, "values": {"band_gap_eV": 9.58, "gap_type": "direct", "valence_top_at": "Γ", "conduction_bottom_at": "Γ", "least_direct_gap_eV": 9.58, "band_gap_with_spin_orbit_eV": 9.57}, "ground_state": {"method": "r²SCAN", "program": "dft", "energy_above_hull_meV_per_atom": 0, "band_gap_eV": 8.28, "magnetic_order": "none"}, "notes_on_the_results": {"notes": ["The gap with spin–orbit coupling is HSE06's, less the 0.01 eV that the coupling takes from the gap in r²SCAN on this structure."], "on_the_method": {"known_error": "In our tests on 19 halides to which it gave over 6 eV, HSE06 was 2 eV narrower than the measured gap on average."}}, "run_times": {"this_property": ["HSE06 single point (9 atoms, 4×4×4 k-mesh): 8 s on 16 vCPUs (AMD EPYC).", "r²SCAN+SOC single point with band energies (9 atoms, 4×4×4 k-mesh, with a search for the band edges over many further k-points): 6 s on 16 vCPUs (AMD EPYC).", "Together these used 3.7 vCPU-minutes.", "Of these, the runs added for a study of the band edges with spin–orbit coupling (methods run: r²SCAN+SOC) used 96 vCPU-seconds.", "A calculation may also rest on runs that weren't added for it."]}}